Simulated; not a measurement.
{"formula": "NaBaAgGeS4", "space_group": "I-4", "property": "band gap under pressure", "method": {"name": "r²SCAN, from cells of slightly less and more volume with the shape and atoms relaxed, at 0 K", "program": "dft", "known_error": "In our tests of r²SCAN on nine mostly stiff crystals without moments, the gap's dE/d ln V was on average 1.0 eV from the measured one and its dE/dP 7 meV per GPa, though a soft crystal's error per GPa can be many times that."}, "notes": ["The remaining notes are on the crystal's structure and ground state.", "r²SCAN puts Cu's and Ag's filled d levels too high, so such a compound's gap is typically 0.6 to 1.1 eV too narrow, and can close."], "values": {"gap_slope_with_pressure_meV_per_GPa": -45.3, "gap_slope_with_log_volume_eV": 1.9, "least_direct_gap_slope_with_log_volume_eV": 1.9, "hydrostatic_bulk_modulus_GPa": 41.8}, "structure": {"cell": {"a": 6.988, "c": 8.002}, "sites": [["Na", "2a", 0, 0, 0], ["Ag", "2b", 0, 0, 0.5], ["Ba", "2c", 0, 0.5, 0.25], ["Ge", "2d", 0, 0.5, 0.75], ["S", "8g", 0.1777, 0.3054, 0.5945]], "relaxed_in": "r²SCAN", "starting_structure": "a calculated one from the Open Quantum Materials Database"}, "ground_state": {"method": "r²SCAN", "program": "dft", "energy_above_hull_meV_per_atom": 3, "band_gap_eV": 2.02, "magnetic_order": "none"}, "notes_on_the_results": {"notes": ["With 2% less and more volume (steps of 0.02 in ln V), and the shape and atoms relaxed, the pressure changes by +0.87 and −0.81 GPa, which is a bulk modulus of 41.8 GPa. Each 1% of volume changes a by 0.23% and c by 0.54%.", "The r²SCAN gap changes by −38 meV when squeezed and by +37 meV when stretched, so dE/d ln V is 1.90 eV and dE/dP is −45.3 meV per GPa.", "The gap stays direct, so the least direct gap has nearly the same slope."]}, "run_times": {"this_property": ["r²SCAN relaxation in a fixed cell, 5 runs (8 atoms, 192 k-points): from 7 s (2 steps) to 29 s (4 steps) on 16 vCPUs, summing to 66 s.", "r²SCAN single point with band energies, 3 runs (8 atoms, 4×4×4 k-mesh): from 10 s (bands at 27 k-points) to 12 s (bands at 34 k-points) on 4 vCPUs (Intel Xeon), summing to 33 s.", "Together these used 20 vCPU-minutes."]}}